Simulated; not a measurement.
{"formula": "MgPdAgAl", "space_group": "F-43m", "property": "optical response and colour of a metal", "method": {"name": "r²SCAN", "program": "dft", "known_error": "In our tests on 21 metals, its reflectance near 633 nm missed the measured one by 4 percentage points in the median, but by 19 to 28 in copper, TiN and AuAl₂, and in an earlier test by 38 in VN."}, "notes": ["The spectrum is that of independent particles, without local fields or spin–orbit coupling. The free electrons' damping isn't calculated, but taken as 0.1 eV. The transitions between bands are smeared by 0.1 eV, and their lifetimes, which would smooth peaks and dips, are left out.", "A reflectance is a flat surface's at normal incidence, and the colour is that of its mirror reflection in daylight. They and ε are means over polarisations. The film is free-standing and has that mean ε, and the sunlight is AM1.5G. The sphere is far smaller than the wavelength, and a value for a range is a mean over photon energy. The dip is the lowest clear local minimum from 390 to 750 nm, and its place is only rough.", "r²SCAN puts the filled d bands of Ag too high, so any transitions from them begin too low, in a true metal by some tenths of an eV.", "The lowest plasmon is taken as the first energy at which ε₁ rises through zero with an ε₂ under 2, or under 5 if that zero is sharp. The strongest peak of energy loss can lie far higher."], "structure": {"cell": {"a": 6.317}, "sites": [["Mg", "4a", 0, 0, 0], ["Pd", "4c", 0.25, 0.25, 0.25], ["Ag", "4d", 0.75, 0.75, 0.75], ["Al", "4b", 0.5, 0.5, 0.5]], "relaxed_in": "r²SCAN", "starting_structure": "a calculated one from the Open Quantum Materials Database"}, "values": {"unscreened_plasma_energy_of_free_electrons_eV": 8.23, "lowest_plasmon_eV": 2.36, "interband_onset_eV": null, "width_of_clear_window_above_plasmon_eV": 0.0, "reflectance_percent": {"450 nm": 40, "550 nm": 46, "633 nm": 86, "650 nm": 89}, "permittivity_at_633_nm": {"ε1": -8.3, "ε2": 2.1}, "dip_in_reflectance": {"wavelength_nm": 510, "reflectance_percent": 21}, "interband_ε2": {"0.5 eV": 29, "0.75 eV": 7.2, "1 eV": 2.8, "1.25 eV": 1.4, "1.5 eV": 0.95, "2 eV": 1.4, "3 eV": 13, "5 eV": 5.0}, "plasmonic_quality_−ε1/ε2_at_633_nm": 4.0, "colour_CIELAB": {"L*": 77, "a*": 32, "b*": 16, "C*": 36}, "sunlight_absorbed_by_an_opaque_piece_percent": 23, "daylight_through_a_10_nm_film_percent": 68, "absorption_of_a_small_sphere_in_water_um2_per_um3": {"400 to 700 nm": 30, "700 to 1350 nm": 0.98}, "mean_interband_ε2_from_800_to_2500_nm": 5.5}, "ground_state": {"method": "r²SCAN", "program": "dft", "energy_above_hull_meV_per_atom": 72, "magnetic_order": "none"}, "notes_on_the_results": {"notes": ["With the transitions between bands, the lowest plasmon lies at 2.36 eV, where the mean ε₁ rises through zero and ε₂, with the free electrons' part, is 3.5. With such a loss a zero counts only if its width is under a fifth of its energy, and this one's width is 0.33 eV.", "Up to 8 eV, the mean ε₂ of the transitions between bands has local peaks of 13 at 3.2 eV and 4.2 at 7.2 eV. It is already over 1 at 0.3 eV, the lowest energy that is looked at, so no onset is given. But it falls under 1 higher up. Counting only energies below 5 eV, it stays there longest from 1.46 eV, and that stretch ends at 1.90 eV. It is over 1 at the plasmon, so no clear window, in which it would stay under 1, opens there.", "Between 0.5 and 5 eV, a small sphere of it in water absorbs with its most prominent peak at 2.18 eV, where its cross-section for each volume is 86 μm² per μm³ and ε is −3.6 + 2.7i. The sphere's plasmon needs ε₁ near −3.5 and a small ε₂."]}, "run_times": {"this_property": ["r²SCAN single point with independent-particle optics (4 atoms, 1,024 k-points, 51 bands, k·p interpolation between the k-points): 20 s on 4 vCPUs (AMD EPYC)."]}}